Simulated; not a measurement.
{"formula": "Fe3B", "space_group": "I-4", "property": "surface energy and work function", "of": {"face": "(1 0 1)", "terminations": ["half a plane of Fe, with FeB at 0.51 Å beneath it as cut", "half a plane of Fe, with B at 0.55 Å beneath it as cut"]}, "method": {"name": "r²SCAN on a slab", "program": "dft", "known_error": "In our r²SCAN tests on four faces of Fe and Ni, work functions were 0.25 to 1.0 eV too low, and Fe's mean surface energy matched measurement; other magnets' are untested."}, "notes": ["The slab was started in the crystal's magnetic order, and no other was tried at the face.", "The surface stress is rough: in our test on one face of a metal, it went from 0.8 to 1.9 N/m with the mesh and the thickness.", "The moments are sizes, for each element's outermost atoms, however deep those lie. Each is within a sphere whose radius is about 0.4 of its atom's shortest bond, so a change in that bond at the face changes the value by that alone.", "The cut leaves half of one plane on each side, and a face that ends in a whole plane can have very different values.", "The cut breaks 50.8 Fe–Fe (2.45 to 2.71 Å) and 24.2 Fe–B (2.12 to 2.25 Å) bonds per nm², for the two new faces together.", "The slab's two sides differ, so its energy and stress are their means, and any pair of numbers is in the order of the terminations.", "The slab is bare and stoichiometric. A learned potential (PET-OMat) chose its cut and starting positions, from which r²SCAN relaxed it, with its middle held. A reconstruction may have been missed, and no other thickness was tried.", "The remaining notes are on the crystal's structure and ground state.", "A real form can lie above another if it is made at high pressure or temperature. DFT can also misrank two forms, as r²SCAN puts rutile above anatase, and hcp Co above bcc.", "r²SCAN puts the magnetic metals Cr, Fe and Co too low in energy beside many of their compounds, so one that has been made can seem unstable, most of all where that element is among its competing phases.", "r²SCAN can give a metal moments that are too large, or that the real one lacks, and can choose the wrong order."], "caution": "The crystal's structure or ground state is in some doubt; see the notes after the results.", "values": {"mean_surface_energy_J_per_m2": 2.67, "work_function_eV": [4.39, 4.25], "mean_tensile_surface_stress_averaged_over_directions_N_per_m": 2.1, "outer_atoms_move_out_from_slab_middle_A": [{"Fe": -0.31}, {"Fe": -0.12}], "moment_within_spheres_of_topmost_atoms_μB": [{"Fe": 2.5}, {"Fe": 3.14}], "their_moment_within_spheres_in_the_crystal_μB": [{"Fe": 2.42}, {"Fe": 2.65}]}, "structure": {"cell": {"a": 8.605, "c": 4.268}, "sites": [["Fe", "8g", 0.0212, 0.1387, 0.2357], ["Fe", "8g", 0.0861, 0.6039, 1.0018], ["Fe", "8g", 0.1829, 0.715, 0.511], ["B", "8g", 0.0346, 0.2069, 0.7329]], "relaxed_in": "r²SCAN", "starting_structure": "a calculated one from the Materials Project", "slab": {"atoms": 48, "thickness_A": 11.5, "surface_cell": {"a": 6.45, "b": 6.45, "gamma": 83.7}}}, "ground_state": {"method": "r²SCAN", "program": "dft", "energy_above_hull_meV_per_atom": 38, "magnetic_order": "ferromagnetic"}, "notes_on_the_results": {"notes": ["Another cut of this face gives 2.61 J/m², as the mean of its two sides.", "The remaining notes are on the crystal's structure and ground state.", "Another structure of this formula, one from the Materials Project in space group Pnma, lies 16 meV per atom below the crystal."]}, "run_times": {"this_property": ["The learned potential PET-OMat, first guess at the structure, which DFT may not use (16 atoms): 7 s on 4 vCPUs (Intel Xeon).", "The learned potential PET-OMat, screening and relaxations of candidate slabs, 3 runs (at most 96 atoms): from 78 s (1 face) to 3.4 min (12 faces) on 16 vCPUs, summing to 7.3 min.", "r²SCAN relaxation in a fixed cell (32 atoms, 81 k-points, spin-polarised, cell with vacuum, 5 steps): 2.8 min on 16 vCPUs (Intel Xeon).", "r²SCAN single point, 2 runs (spin-polarised): 1.9 min (32 atoms, 169 k-points, cell with vacuum) and 4.9 min (16 atoms, 1,377 k-points) on 16 vCPUs.", "r²SCAN single point, 2 runs (16 atoms, spin-polarised): 10 s (1,456 k-points) and 12 s (1,859 k-points) on one H100 GPU.", "r²SCAN relaxation in a fixed cell, 3 runs (48 atoms, spin-polarised, cell with vacuum): from 4.4 min (36 k-points, 6 steps) to 6.6 min (36 k-points, 5 steps) on 16 vCPUs, summing to 16 min.", "r²SCAN single point, 3 runs (48 atoms, spin-polarised, cell with vacuum): from 97 s (91 k-points) to 4.5 min (81 k-points) on 16 vCPUs, summing to 9.1 min.", "Together these used 11 vCPU-hours and 23 s of an H100.", "These runs were for 4 cuts of its faces together."]}}